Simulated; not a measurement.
{"formula": "BiOS", "space_group": "I4/mmm", "property": "infrared spectrum", "method": {"name": "r²SCAN+rVV10, from the harmonic vibrations at Γ and the Born charges, with the response to a field in r²SCAN", "program": "dft", "known_error": "In our tests of r²SCAN on 200 measured infrared and Raman lines of 41 crystals, half of the frequencies were within 1.6% and nine in ten within 7%, soft ones worst, but no intensity was compared with a measurement."}, "notes": ["By symmetry, the optical modes are 2A1g + B1g + 3Eg, seen in Raman spectra alone; and 2A2u + 2Eu, seen in infrared spectra alone.", "Only a few kinds of bond are examined in naming a mode's motion, so it may also stretch others.", "The lines are at their harmonic, transverse frequencies. Stability away from Γ wasn't calculated. Intensities are areas, averaged over directions and for a mole of the formula as it's written. A relative one has the largest as 100, and is null where symmetry forbids the line. Brackets give the direction of the field that is absorbed. Only the main shares of the kinetic energy are given.", "The values leave out spin–orbit coupling.", "The remaining notes are on the crystal's structure and ground state.", "Without spin–orbit coupling, the gap in r²SCAN+rVV10 of a compound of Pb, Bi or Po can be far wider than the real one, as it is in PbTe and Bi₂Te₃.", "With spin–orbit coupling a gap in r²SCAN+rVV10 is usually too narrow, so it needn't be nearer the real one than the gap without."], "caution": "Some of these results are doubtful; see the notes after them.", "structure": {"cell": {"a": 3.915, "c": 14.578}, "sites": [["Bi", "4e", 0, 0, 0.1629], ["O", "4d", 0, 0.5, 0.25], ["S", "4e", 0, 0, 0.4291]], "relaxed_in": "r²SCAN+rVV10", "starting_structure": "a calculated one from the Alexandria database"}, "values": {"infrared_active_lines": 4, "strongest_line_cm-1": 98, "its_intensity_km_per_mol": 1215, "total_intensity_km_per_mol": 3178, "highest_polar_longitudinal_frequency_cm-1": 510, "lines": [{"frequency_cm-1": 58, "symmetry": "Eg", "relative_intensity": null, "raman_active": true, "kinetic_energy": "Bi 97%"}, {"frequency_cm-1": 98, "symmetry": "Eu (⊥ c)", "relative_intensity": 100, "raman_active": false, "kinetic_energy": "S 75%, Bi 17%", "motion": "shifts S₂ groups"}, {"frequency_cm-1": 127, "symmetry": "Eg", "relative_intensity": null, "raman_active": true, "kinetic_energy": "S 93%", "motion": "turns S₂ groups"}, {"frequency_cm-1": 137, "symmetry": "A2u (∥ c)", "relative_intensity": 10, "raman_active": false, "kinetic_energy": "S 84%", "motion": "shifts S₂ groups"}, {"frequency_cm-1": 156, "symmetry": "A1g", "relative_intensity": null, "raman_active": true, "kinetic_energy": "Bi 100%"}, {"frequency_cm-1": 254, "symmetry": "Eu (⊥ c)", "relative_intensity": 98, "raman_active": false, "kinetic_energy": "O 86%", "motion": "stretches Bi–O"}, {"frequency_cm-1": 366, "symmetry": "B1g", "relative_intensity": null, "raman_active": true, "kinetic_energy": "O 100%", "motion": "stretches Bi–O"}, {"frequency_cm-1": 422, "symmetry": "Eg", "relative_intensity": null, "raman_active": true, "kinetic_energy": "O 97%", "motion": "stretches Bi–O"}, {"frequency_cm-1": 427, "symmetry": "A2u (∥ c)", "relative_intensity": 54, "raman_active": false, "kinetic_energy": "O 93%", "motion": "stretches Bi–O"}, {"frequency_cm-1": 520, "symmetry": "A1g", "relative_intensity": null, "raman_active": true, "kinetic_energy": "S 100%", "motion": "stretches S–S"}]}, "ground_state": {"method": "r²SCAN+rVV10", "program": "dft", "energy_above_hull_meV_per_atom": 81, "magnetic_order": "none"}, "notes_on_the_results": {"notes": ["The second strongest line, at 254 cm⁻¹, is 98% as strong as the strongest, so a small error could make them change places.", "The Born charges, as means over directions and each element's atoms, are 5.47 for Bi, −3.61 for O and −1.86 for S. A line's dipole needn't follow from the mean Born charges, since their principal values run from 4.25 to 6.08 for Bi and from −2.31 to −0.95 for S."]}, "run_times": {"this_property": ["r²SCAN+rVV10 finite-difference Γ-point phonons with their ground state (6 atoms, 243 k-points): 24 s on 16 vCPUs (AMD EPYC).", "r²SCAN DFPT permittivity and Born charges with their ground state (6 atoms, 243 k-points, 1,125-point k-mesh for the density and further k-points of its own for the field's response): 30 s on 16 vCPUs (AMD EPYC).", "Together these used 14 vCPU-minutes."]}}